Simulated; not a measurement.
{"formula": "Li2Mn3SbO8", "space_group": "P-1", "property": "magnetic ground state among collinear orders", "method": {"name": "r²SCAN+U (U = 1.7 eV on Mn)", "program": "dft", "known_error": "On oxides and halides with a U in our tests, it told rightly whether a magnet has a net moment or is an antiferromagnet in 158 of 184, missed measured ordered moments by 0.3 μB on average, and gave an order to 10 of 11 that really have none. Its competing phases and elements may have used any of our builds. Put on one zero, their energies agreed within 0.13 meV per atom in nine of ten, but about one magnetic run in fifty ended in another state."}, "notes": ["The moments are spins alone, and a site's is that within a sphere whose radius is about 0.4 of its atom's shortest bond.", "A label such as Mn1 counts that element's sites, in the structure's order.", "The values with spin–orbit coupling rest on a further run, with no atom moved and the spins started along c. All the others leave it out.", "In our tests on oxides, the gap in r²SCAN with a U missed measured ones by 0.5 eV on average, and was about as often too wide as too narrow."], "caution": "Some of these results are doubtful; see the notes after them.", "structure": {"cell": {"a": 6.059, "b": 5.927, "c": 10.351, "alpha": 88.36, "beta": 72.46, "gamma": 61.46}, "sites": [["Li", "2i", 0.3979, 0.0421, 0.6837], ["Li", "2i", 0.3954, 0.5545, 0.1866], ["Mn", "1a", 0, 0, 0], ["Mn", "1b", 0, 0, 0.5], ["Mn", "1c", 0, 0.5, 0], ["Mn", "1g", 0, 0.5, 0.5], ["Mn", "2i", -0.0021, 0.2531, 0.2478], ["Sb", "1d", 0.5, 0, 0], ["Sb", "1h", 0.5, 0.5, 0.5], ["O", "2i", 0.1875, 0.6537, 0.8859], ["O", "2i", 0.1801, 0.1701, 0.3842], ["O", "2i", 0.2605, 0.8265, 0.6316], ["O", "2i", 0.2494, 0.1059, 0.891], ["O", "2i", 0.2409, 0.3519, 0.1174], ["O", "2i", 0.2556, 0.3717, 0.6003], ["O", "2i", 0.2569, 0.6625, 0.3902], ["O", "2i", 0.2721, 0.8805, 0.1182]], "relaxed_in": "r²SCAN+U (U = 1.7 eV on Mn)", "starting_structure": "a calculated one from the Materials Project"}, "values": {"magnetic_order": "ferrimagnetic", "kind_of_order_is_decided_in_this_method": false, "net_moment_μB_per_formula_unit": 4.0, "magnetisation_T": 0.3, "site_moments_μB": {"Mn1": 3.39, "Mn2": -3.37, "Mn3": -3.33, "Mn4": 3.37, "Mn5": 3.36, "O3": -0.06, "O4": -0.07, "O6": 0.03, "O7": 0.07, "O8": 0.1}, "with_spin_orbit": {"sizes_of_spin_moments_μB": {"Mn": 3.36}, "net_spin_moment_μB_per_formula_unit": 4.0}, "without_it_on_the_same_k_points": {"sizes_of_spin_moments_μB": {"Mn": 3.36}, "net_spin_moment_μB_per_formula_unit": 4.0}, "list_of_orders": [{"order": "spins opposed in all of the Mn3–Mn5 pairs at 2.92 Å, none of the Mn2–Mn5 pairs at 2.98 Å, none of the Mn2–Mn4 pairs at 2.98 Å and none of the Mn4–Mn5 pairs at 5.28 Å", "energy_meV_per_magnetic_atom": -12.2}, {"order": "the ground state's order (spins opposed in all of the Mn3–Mn5 pairs at 2.92 Å, all of the Mn2–Mn5 pairs at 2.98 Å, all of the Mn2–Mn4 pairs at 2.98 Å and none of the Mn4–Mn5 pairs at 5.28 Å)", "energy_meV_per_magnetic_atom": -11.4}, {"order": "spins opposed in all of the Mn3–Mn5 pairs at 2.92 Å, none of the Mn2–Mn5 pairs at 2.98 Å, none of the Mn2–Mn4 pairs at 2.98 Å and all of the Mn4–Mn5 pairs at 5.28 Å", "energy_meV_per_magnetic_atom": -9.7}, {"order": "parallel spins", "energy_meV_per_magnetic_atom": 0}]}, "ground_state": {"method": "r²SCAN+U", "program": "dft", "energy_above_hull_meV_per_atom": 24}, "notes_on_the_results": {"notes": ["By their coarse meshes of k-points, the list's energies can be several meV off.", "The crystal lies 24 meV per atom above another structure of this formula, one from the Materials Project in space group P31c.", "The magnetic order is undecided, since the lowest states are too close to rank with confidence. One of them has a net moment of 8.0 μB per formula unit, and the values are for another. Spins are opposed in all of the Mn3–Mn5 pairs at 2.92 Å and in all of the Mn1–Mn3 pairs at 2.96 Å.", "This is the lowest state found from 40 collinear starts. The list's distances and energies, per Mn, are from rougher runs with fewer k-points, on the structure relaxed from parallel spins. With the two compared states relaxed and with the full k-points, this state lies 13.3 meV per Mn below parallel spins. The order that is lowest in the list has no final run to set against this one, so the pattern of the opposed spins is in doubt. The list leaves out further states, from −8.8 up.", "The electrons with a U may settle in several states, and this is the lowest that a search found in this cell."]}}